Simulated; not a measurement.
{"series": "Responses to fields and strains: ZrO2 with 4 X on cation sites and 2 anion vacancies, in a cell of 32 formula units, with the dopants filling adjacent cation planes in turn, normal to the polar phase's a axis, stress-free", "what_changes": "the element X", "about": "These values are gathered from the members' own records, and the series may have further members that aren't given here. A pair of members is compared in the methods that have both. The methods disagree on it if two put it in opposite orders, each by more than any stated margin, and it's otherwise too close to tell if one is within that margin. Signs are counted likewise. A percentage is null where the mean size is within the margin. Agreement between methods doesn't show that they're right.", "quantities": [{"quantity": "the polar phase's mean static permittivity", "methods_and_checks": ["DFT, for one domain at 0 K, from structures that the learned potential PET-MAD proposed. Each functional has its own relaxations. Against measurements, the static permittivity of stress-free cells in r²SCAN+rVV10 had errors of −31 to +145% (8 values) in HfO2 and its alloys and −11 to +27% (6 values) in ZrO2 and its alloys."], "members": [{"member": "Al", "note": "In every method the polar cell lies 33 to 36% of the way from the pure phase to the tetragonal phase, so its piezoelectric constants can be far from an undistorted one's. In HSE06 the polar cell would deform if it were wholly free, so its permittivity is only that of a held cell. The polar phase's ions don't respond linearly to fields of ±1 MV/cm in r²SCAN+rVV10, so its linear values may hold only for much smaller ones.", "PBEsol": 36.6}, {"member": "Y", "note": "In every method the polar cell lies 34 to 37% of the way from the pure phase to the tetragonal phase, so its piezoelectric constants can be far from an undistorted one's.", "r²SCAN+rVV10": 29.8, "r²SCAN": 31.6, "PBEsol": 30.1, "LDA": 27.0, "HSE06": 31.0}, {"member": "La", "note": "In HSE06 the polar cell lies 28% of the way from the pure phase to the tetragonal phase, so its piezoelectric constants can be far from an undistorted one's. Of two searches for the stress-free polar phase, before any neutral vacancy was added, the less distorted cell was kept, which lay 23% of the way to another phase or variant. The other, at 27%, was 6 meV per formula unit lower in r²SCAN+rVV10. In HSE06 the polar cell would deform if it were wholly free, so its permittivity is only that of a held cell.", "r²SCAN+rVV10": 30.9, "r²SCAN": 31.8}]}, {"quantity": "the polar phase's e33, in C/m²", "methods_and_checks": ["DFT, for one domain at 0 K, from structures that the learned potential PET-MAD proposed. Each functional has its own relaxations. Signs are for an axis along the polarisation, as counted from the fluorite structure. This quantity wasn't checked against measurements in HfO2 or ZrO2."], "members": [{"member": "Al", "note": "In every method the polar cell lies 33 to 36% of the way from the pure phase to the tetragonal phase, so its piezoelectric constants can be far from an undistorted one's. In HSE06 the polar cell would deform if it were wholly free. The polar phase's ions don't respond linearly to fields of ±1 MV/cm in r²SCAN+rVV10, so its linear values may hold only for much smaller ones.", "PBEsol": -1.6}, {"member": "Y", "note": "In every method the polar cell lies 34 to 37% of the way from the pure phase to the tetragonal phase, so its piezoelectric constants can be far from an undistorted one's.", "r²SCAN": -0.65, "PBEsol": -0.69, "LDA": -0.68, "HSE06": -0.82}, {"member": "La", "note": "In HSE06 the polar cell lies 28% of the way from the pure phase to the tetragonal phase, so its piezoelectric constants can be far from an undistorted one's. Of two searches for the stress-free polar phase, before any neutral vacancy was added, the less distorted cell was kept, which lay 23% of the way to another phase or variant. The other, at 27%, was 6 meV per formula unit lower in r²SCAN+rVV10. In HSE06 the polar cell would deform if it were wholly free.", "r²SCAN": -0.97, "PBEsol": -0.91}]}, {"quantity": "the polar phase's d33 with its plane clamped, in pm/V", "methods_and_checks": ["DFT, for one domain at 0 K, from structures that the learned potential PET-MAD proposed. Each functional has its own relaxations. Signs are for an axis along the polarisation, as counted from the fluorite structure. This quantity wasn't checked against measurements in HfO2 or ZrO2."], "members": [{"member": "Al", "note": "In every method the polar cell lies 33 to 36% of the way from the pure phase to the tetragonal phase, so its piezoelectric constants can be far from an undistorted one's. In HSE06 the polar cell would deform if it were wholly free. The polar phase's ions don't respond linearly to fields of ±1 MV/cm in r²SCAN+rVV10, so its linear values may hold only for much smaller ones.", "PBEsol": -5.65}, {"member": "Y", "note": "In every method the polar cell lies 34 to 37% of the way from the pure phase to the tetragonal phase, so its piezoelectric constants can be far from an undistorted one's.", "r²SCAN": -1.81, "PBEsol": -1.87, "LDA": -1.7, "HSE06": -2.26}, {"member": "La", "note": "In HSE06 the polar cell lies 28% of the way from the pure phase to the tetragonal phase, so its piezoelectric constants can be far from an undistorted one's. Of two searches for the stress-free polar phase, before any neutral vacancy was added, the less distorted cell was kept, which lay 23% of the way to another phase or variant. The other, at 27%, was 6 meV per formula unit lower in r²SCAN+rVV10. In HSE06 the polar cell would deform if it were wholly free.", "r²SCAN": -3.4, "PBEsol": -2.95}]}, {"quantity": "the tetragonal phase's mean static permittivity", "methods_and_checks": ["DFT, for one domain at 0 K, from structures that the learned potential PET-MAD proposed. Each functional has its own relaxations. Against measurements, the static permittivity of stress-free cells in r²SCAN+rVV10 had errors of −31 to +145% (8 values) in HfO2 and its alloys and −11 to +27% (6 values) in ZrO2 and its alloys."], "members": [{"member": "Al", "note": "In r²SCAN and HSE06 the tetragonal cell has distorted with the cell's own period, and only 43 to 52% of the Hf and Zr that could have eight bonds keep them. That can halve its permittivity. The other methods are in a less distorted form.", "r²SCAN+rVV10": 35.0, "r²SCAN": 36.3, "PBEsol": 36.5, "LDA": 33.2, "HSE06": 36.0}, {"member": "Y", "note": "In r²SCAN+rVV10, r²SCAN, PBEsol and HSE06 the tetragonal cell has distorted with the cell's own period, and only 62 to 71% of the Hf and Zr that could have eight bonds keep them. That can halve its permittivity.", "r²SCAN+rVV10": 38.6, "r²SCAN": 41.9, "PBEsol": 41.0, "LDA": 30.6, "HSE06": 35.5}, {"member": "La", "note": "In every method the tetragonal cell has distorted with the cell's own period, and only 43 to 76% of the Hf and Zr that could have eight bonds keep them. That can halve its permittivity. In r²SCAN+rVV10 the tetragonal cell would deform if it were wholly free, so its permittivity is only that of a held cell. The other methods weren't tested for that.", "PBEsol": 66.2, "LDA": 138.7, "HSE06": 47.1}]}, {"quantity": "the monoclinic phase's mean static permittivity", "methods_and_checks": ["DFT, for one domain at 0 K, from structures that the learned potential PET-MAD proposed. Each functional has its own relaxations. Against measurements, the static permittivity of stress-free cells in r²SCAN+rVV10 had errors of −31 to +145% (8 values) in HfO2 and its alloys and −11 to +27% (6 values) in ZrO2 and its alloys."], "members": [{"member": "Al", "r²SCAN+rVV10": 19.1, "r²SCAN": 19.3, "PBEsol": 19.8, "LDA": 19.1, "HSE06": 18.8}, {"member": "Y", "r²SCAN+rVV10": 19.0, "r²SCAN": 19.5, "PBEsol": 19.9, "LDA": 18.7, "HSE06": 18.8}, {"member": "La", "r²SCAN+rVV10": 21.6, "r²SCAN": 22.1, "PBEsol": 22.1, "LDA": 20.8, "HSE06": 21.1}], "agreement": {"margin": 0.2, "all methods": {"on_each_member's_sign": {"agree": 3, "disagree": 0}, "on_each_pair's_order": {"agree": 2, "disagree": 0, "too_close_to_tell": 1}}, "r²SCAN against r²SCAN+rVV10": {"on_each_member's_sign": {"agree": 3, "disagree": 0}, "on_each_pair's_order": {"agree": 2, "disagree": 0, "too_close_to_tell": 1}, "mean_difference": 0.4, "mean_absolute_difference_as_percent_of_the_mean_size": 2.0, "mean_absolute_difference_in_changes_between_members_as_percent_of_their_mean_size": 11.5}, "PBEsol against r²SCAN+rVV10": {"on_each_member's_sign": {"agree": 3, "disagree": 0}, "on_each_pair's_order": {"agree": 2, "disagree": 0, "too_close_to_tell": 1}, "mean_difference": 0.7, "mean_absolute_difference_as_percent_of_the_mean_size": 3.5, "mean_absolute_difference_in_changes_between_members_as_percent_of_their_mean_size": 15.4}, "LDA against r²SCAN+rVV10": {"on_each_member's_sign": {"agree": 3, "disagree": 0}, "on_each_pair's_order": {"agree": 2, "disagree": 0, "too_close_to_tell": 1}, "mean_difference": -0.367, "mean_absolute_difference_as_percent_of_the_mean_size": 1.8, "mean_absolute_difference_in_changes_between_members_as_percent_of_their_mean_size": 30.8}, "HSE06 against r²SCAN+rVV10": {"on_each_member's_sign": {"agree": 3, "disagree": 0}, "on_each_pair's_order": {"agree": 2, "disagree": 0, "too_close_to_tell": 1}, "mean_difference": -0.333, "mean_absolute_difference_as_percent_of_the_mean_size": 1.7, "mean_absolute_difference_in_changes_between_members_as_percent_of_their_mean_size": 11.5}}}]}